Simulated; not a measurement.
{"formula": "Cs2Ni3S4", "space_group": "Fmmm", "property": "band gap", "method": {"name": "HSE06, without phonons or spin–orbit coupling, but for the values that name the coupling", "program": "dft", "known_error": "In our tests on eight compounds of Cr, Fe, Co or Ni without moments, HSE06's gap was always wider than the measured one, by 0.5 to 2.3 eV, about as much as it lay above plain r²SCAN's."}, "notes": ["HSE06's band edges were sought on its k-mesh, at points where the ground state's bands lie at or near their edges, and where its own levels pointed to a narrower gap. So a place that symmetry doesn't fix is usually taken from those bands, and is only rough.", "Coordinates of k are in the reciprocal axes of the conventional cell."], "values": {"band_gap_eV": 2.42, "gap_type": "indirect", "valence_top_at": "near k = (0.69, 0.01, 0.04)", "conduction_bottom_at": "near k = (0.37, 0.07, 1)", "least_direct_gap_eV": 2.8, "least_direct_gap_at": "near k = (0.2, 0.6, 1)", "band_gap_with_spin_orbit_eV": 2.41}, "structure": {"cell": {"a": 5.916, "b": 10.046, "c": 14.872}, "sites": [["Cs", "8i", 0, 0, 0.337], ["Ni", "4a", 0, 0, 0], ["Ni", "8e", 0.25, 0.25, 0], ["S", "16m", 0, 0.1676, 0.0953]], "relaxed_in": "r²SCAN", "starting_structure": "a calculated one from the Materials Project"}, "ground_state": {"method": "r²SCAN", "program": "dft", "energy_above_hull_meV_per_atom": 0, "band_gap_eV": 1.15, "magnetic_order": "none"}, "notes_on_the_results": {"notes": ["The gap with spin–orbit coupling is HSE06's, less the 0.01 eV that the coupling takes from the gap in r²SCAN on this structure."]}, "run_times": {"this_property": ["HSE06 single point with band energies (9 atoms, 75 k-points, bands at 9 k-points): 27 s on 16 vCPUs (AMD EPYC).", "r²SCAN+SOC single point with band energies (9 atoms, 48 k-points, with a search for the band edges over many further k-points): 13 s on 16 vCPUs (AMD EPYC).", "Together these used 11 vCPU-minutes.", "Of these, the runs added for a study of the band edges with spin–orbit coupling (methods run: r²SCAN+SOC) used 3.5 vCPU-minutes.", "A calculation may also rest on runs that weren't added for it."]}}